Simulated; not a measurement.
{"material": "Nb(110) on ZrN(110) (rock salt structure)", "family": "metal films on conducting carbides and nitrides", "design": {"metal": "Nb(110)", "substrate": "ZrN(110)"}, "interface": "Nb(110) on ZrN(110) (rock salt structure)", "metal_structure": "bcc", "model": "A clean film on a clean face, at 0 K. It is strained to a common cell with at least six of its atoms to a layer, and never to a smaller one or a multiple of that, even where the two lattices match, so it usually meets the face at many different sites. The work of adhesion is the work to part them, or twice the metal's surface energy if that is less. The contact angle follows from it by the Young–Dupré equation.", "method": "r²SCAN+rVV10 with PAW at 450 eV, in the DFT code. The learned potential PET-MAD searched for the face's reconstruction and the film's placing, and DFT relaxed the lowest that it found, with the ceramic's lower half held and the film's outer layers rigid. There is no dipole correction. Each material's crystal and surface energy, and an insulator's band edges, were calculated once beforehand, and aren't among this design's timed runs.", "check_against_measurements": {"summary": "The work of adhesion was compared with published wetting, mostly read at second hand (Samsonov 1980, Xiao 1996, Nicholas 1998, Frage 2002, and others). Nearly all is of liquid drops, whose works were divided by 0.78, the median ratio of the liquids' measured tensions to the calculated surface energies. Only six pairs on these crystals were scored, too few for a verdict. Changes between Ag, Cu, Co and Ni on TiN were 0.89 J/m² off, against 1.68 for predicting none. The one change of substrate was 2.7 J/m² off, against a single doubtful angle for Co on ZrN, so the least change is supported only for a change of metal. On TiN and TiC, Ag, Cu, Co and Sn came out 0.5 to 1.2 J/m² too high. Pairs that reacted in the laboratory or were disputed were left out, though some are allowed here, such as Co on TiC. The angle was not scored, and the height is unchecked. Those six are all on the rock salt structure. Two that were found later, Cu on Mo₂C and Ag on Ti₂SnC, were missed by 0.1 and 0.2 J/m². The second was calculated to wet fully, so its value is just twice silver's surface energy. The other structures are unchecked, as are films of Sb, Bi and compounds.", "properties": {"work of adhesion": {"bar": "missed, with an error in a change of 1.30 J/m² where at most 0.45 was allowed, on 4 independent changes where 8 were needed", "least_change_taken_as_resolved": "1.5 J/m²"}}}, "caution": "Some of these results are doubtful; see the notes after them.", "work_of_adhesion_J_per_m2": 3.79, "work_to_part_J_per_m2": 3.79, "work_to_part_before_sides_relax_J_per_m2": 4.71, "work_to_part_by_PET_MAD_J_per_m2": 3.37, "given_back_as_sides_relax_J_per_m2": {"film": 0.86, "ceramic": 0.06}, "contact_angle_degrees": 58, "metal_surface_energy_J_per_m2": 2.48, "ceramic_surface_energy_mean_of_both_faces_J_per_m2": 3.06, "first_layer_above_highest_ceramic_atom_angstrom": 2.33, "first_layer_to_nearest_ceramic_atom": {"Nb–Zr": {"least_angstrom": 3.03, "mean_angstrom": 3.05, "film_atoms": 6, "film_atoms_near_the_least": 6, "near_means_within_angstrom": 0.35}, "Nb–N": {"least_angstrom": 2.07, "mean_angstrom": 2.94, "film_atoms": 6, "film_atoms_near_the_least": 3, "near_means_within_angstrom": 0.35}}, "in_the_top_angstrom_of_a_cell_of_the_bare_face": "1 N and 1 Zr", "area_angstrom2": 44.4, "film_principal_strains": [-0.0179, -0.0179], "angle_as_laid_between_film_shortest_in_plane_bond_and_face_shortest_repeat_degrees": 15.8, "k_mesh": [5, 3, 1], "structure_relaxed_by_PET_MAD": {"cell_angstrom": [[3.237, 4.577, 0.0], [-6.473, 4.577, 0.0], [0.0, 0.0, 28.595]], "elements": ["Zr", "Zr", "Zr", "N", "N", "N", "Zr", "Zr", "Zr", "N", "N", "N", "Zr", "Zr", "Zr", "N", "N", "N", "Zr", "Zr", "Zr", "N", "N", "N", "Zr", "Zr", "Zr", "N", "N", "N", "Zr", "Zr", "Zr", "N", "N", "N", "Nb", "Nb", "Nb", "Nb", "Nb", "Nb", "Nb", "Nb", "Nb", "Nb", "Nb", "Nb", "Nb", "Nb", "Nb", "Nb", "Nb", "Nb", "Nb", "Nb", "Nb", "Nb", "Nb", "Nb"], "positions_angstrom": [[-1.617, 6.868, 5.529], [1.619, 2.29, 5.529], [-1.617, 2.29, 5.529], [-1.617, 4.578, 5.5], [-4.854, 4.578, 5.5], [1.619, 4.578, 5.5], [-3.235, 4.578, 6.931], [-6.472, 4.578, 6.931], [0.001, 4.578, 6.931], [-3.236, 6.867, 6.994], [0.001, 2.29, 6.994], [-3.236, 2.29, 6.994], [-1.618, 6.866, 8.634], [1.618, 2.289, 8.634], [-1.618, 2.289, 8.634], [-1.618, 4.577, 8.634], [-4.855, 4.577, 8.634], [1.618, 4.577, 8.634], [-3.241, 4.579, 10.256], [-0.003, 0.002, 10.264], [-0.002, 4.578, 10.256], [-3.242, 6.867, 10.278], [0.005, 2.289, 10.278], [-3.237, 2.289, 10.272], [-1.629, 6.869, 11.94], [-4.86, 6.867, 11.96], [-1.616, 2.288, 11.941], [-1.62, 4.576, 11.896], [-4.868, 4.577, 11.915], [1.627, 4.576, 11.915], [-3.23, 4.572, 13.45], [-0.002, 0.001, 13.499], [-0.01, 4.582, 13.451], [-3.236, 6.855, 13.471], [-0.002, 2.298, 13.472], [-3.238, 2.288, 13.446], [-1.691, 9.033, 16.091], [-0.08, 11.347, 15.575], [-3.157, 11.54, 15.577], [-6.478, 11.442, 15.527], [-4.783, 9.28, 16.093], [-4.857, 13.727, 16.038], [-1.393, 7.157, 18.31], [0.19, 9.481, 18.357], [-2.494, 10.328, 18.355], [-5.085, 11.147, 18.308], [-0.748, 12.555, 18.353], [-3.428, 13.401, 18.356], [-1.891, 8.767, 20.765], [-0.272, 11.056, 20.765], [-2.97, 11.818, 20.765], [-5.667, 12.581, 20.765], [-4.588, 9.53, 20.765], [-4.048, 14.87, 20.765], [-1.351, 7.241, 23.095], [0.267, 9.53, 23.095], [-2.43, 10.293, 23.095], [-5.127, 11.056, 23.095], [-0.812, 12.581, 23.095], [-3.509, 13.344, 23.095]]}, "structure_relaxed_by_DFT": {"cell_angstrom": [[3.237, 4.577, 0.0], [-6.473, 4.577, 0.0], [0.0, 0.0, 28.595]], "elements": ["Zr", "Zr", "Zr", "N", "N", "N", "Zr", "Zr", "Zr", "N", "N", "N", "Zr", "Zr", "Zr", "N", "N", "N", "Zr", "Zr", "Zr", "N", "N", "N", "Zr", "Zr", "Zr", "N", "N", "N", "Zr", "Zr", "Zr", "N", "N", "N", "Nb", "Nb", "Nb", "Nb", "Nb", "Nb", "Nb", "Nb", "Nb", "Nb", "Nb", "Nb", "Nb", "Nb", "Nb", "Nb", "Nb", "Nb", "Nb", "Nb", "Nb", "Nb", "Nb", "Nb"], "positions_angstrom": [[-1.617, 6.868, 5.529], [1.619, 2.29, 5.529], [-1.617, 2.29, 5.529], [-1.617, 4.578, 5.5], [-4.854, 4.578, 5.5], [1.619, 4.578, 5.5], [-3.235, 4.578, 6.931], [-6.472, 4.578, 6.931], [0.001, 4.578, 6.931], [-3.236, 6.867, 6.994], [0.001, 2.29, 6.994], [-3.236, 2.29, 6.994], [-1.618, 6.866, 8.634], [1.618, 2.289, 8.634], [-1.618, 2.289, 8.634], [-1.618, 4.577, 8.634], [-4.855, 4.577, 8.634], [1.618, 4.577, 8.634], [-3.236, 4.576, 10.273], [-0.001, -0.0, 10.268], [-0.002, 4.577, 10.274], [-3.24, 6.866, 10.263], [0.0, 2.287, 10.263], [-3.237, 2.288, 10.261], [-1.622, 6.862, 11.908], [-4.857, 6.865, 11.922], [-1.618, 2.291, 11.909], [-1.62, 4.577, 11.884], [-4.865, 4.578, 11.898], [1.624, 4.575, 11.898], [-3.232, 4.575, 13.429], [-0.002, -0.001, 13.444], [-0.01, 4.579, 13.429], [-3.246, 6.865, 13.413], [0.006, 2.288, 13.414], [-3.238, 2.288, 13.392], [-1.69, 9.04, 16.055], [-0.056, 11.373, 15.52], [-3.177, 11.512, 15.519], [-6.472, 11.443, 15.462], [-4.781, 9.268, 16.055], [-4.853, 13.73, 16.02], [-1.379, 7.165, 18.238], [0.192, 9.496, 18.304], [-2.494, 10.33, 18.293], [-5.098, 11.136, 18.238], [-0.746, 12.549, 18.292], [-3.43, 13.382, 18.305], [-1.889, 8.77, 20.654], [-0.271, 11.058, 20.654], [-2.968, 11.821, 20.654], [-5.665, 12.584, 20.654], [-4.586, 9.532, 20.654], [-4.047, 14.872, 20.654], [-1.35, 7.244, 22.984], [0.268, 9.532, 22.984], [-2.429, 10.295, 22.984], [-5.126, 11.058, 22.984], [-0.81, 12.584, 22.984], [-3.508, 13.347, 22.984]]}, "notes_on_the_results": {"warnings": ["The first layer's atoms have moved sideways against one another by 0.7 Å in rms, so that layer has turned or rearranged under the rest of the film, and the results are for that structure. In PET-MAD this placing takes 3.37 J/m² to part, against a median of 3.36 for all 16.", "Relaxed from where they part, the two sides would give 4.20 J/m². The work to part is less, since a side lies lower when it's relaxed as it was first made."]}, "run_times": ["search of a film's placings with PET-MAD (60 atoms): 41 s on 16 vCPUs (AMD EPYC).", "r²SCAN+rVV10 relaxation of a slab, 5 runs (24 to 60 atoms): 46 to 214 s each on 16 vCPUs (AMD EPYC)."]}